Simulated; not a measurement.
{"subject": "Ge with N on 0.781% of the Ge sites (3.4×10²⁰ cm⁻³)", "series": ["Dopants on 0.781% of the Ge sites of Ge (3.4×10²⁰ cm⁻³)", "N in Ge"], "host": {"name": "Ge", "space_group": "Fd-3m", "conventional_vectors_ang": {"a": [5.676, 0.0, 0.0], "b": [0.0, 5.676, 0.0], "c": [0.0, 0.0, 5.676]}, "about": "Its lattice was relaxed beforehand in our DFT code, with r²SCAN. Its conduction edge is taken at L, whose valleys hold nearly all of its electrons, though at this lattice most of these methods put the valley at Γ a little lower.", "conduction_edge_at": "L", "valence_edge_at": "Γ"}, "cell": {"about": "One neutral dopant in a periodic cell with the undoped lattice, so the dopants form an ordered array, all of them substitutional, with no pairs, clusters or compensating defects. It doesn't show whether so much can be dissolved, or how much of it would be active in a real sample. In particular, one neutral dopant can't form a negative DX centre by taking another's electron.", "formula": "Ge127N", "nearest_dopants_apart_ang": 16.1, "vectors_ang": [[0.0, 11.353, 11.353], [11.353, 0.0, 11.353], [11.353, 11.353, 0.0]]}, "structure": {"method": "r²SCAN in VASP 6.6.1 (our patched build), on a k-mesh of 3×3×3, through Γ, with our own optimiser. PBEsol first relaxed 6 starts with no symmetry in a cell of 64 atoms: the dopant on its site, with its neighbours moved out or in, with a bond broken in either of two ways, and shaken. r²SCAN then relaxed the lowest few there, each with the symmetry that it nearly had, and the best once more with no symmetry and a bond stretched. The lowest, and up to three others that might be lower at this concentration, were then relaxed in this cell. A form with less symmetry is taken only if it's lower by about 0.03 eV. In r²SCAN, a dopant whose valence differs from the replaced atom's began with a moment, and unless one is given lost it, or was lower without it. A hybrid's own relaxation, which wasn't run, might trap a carrier that this leaves free.", "site": "Ge site, beside 4 Ge", "point_group": "-43m", "keeps_the_site's_symmetry": true, "dopant's_move_ang": 0.0, "bonds_ang": ["Ge 2.145", "Ge 2.145", "Ge 2.145", "Ge 2.145"], "the_replaced_atom's_bonds_ang": ["Ge 2.458", "Ge 2.458", "Ge 2.458", "Ge 2.458"], "atoms_near_the_dopant_ang": ["N 0.000 0.000 0.000", "Ge -1.238 1.238 1.238", "Ge 1.238 -1.238 1.238", "Ge -1.238 -1.238 -1.238", "Ge 1.238 1.238 -1.238", "Ge 2.778 2.778 0.013", "Ge -2.778 -2.778 0.014", "Ge 2.778 0.013 2.778", "Ge -0.013 -2.778 2.778", "Ge -2.778 0.013 -2.778", "Ge -0.013 2.778 -2.778", "Ge 0.013 2.778 2.778", "Ge -2.778 -0.014 2.778", "Ge -2.778 2.778 -0.014", "Ge 0.013 -2.778 -2.778", "Ge 2.778 -0.014 -2.778", "Ge 2.778 -2.778 -0.013"]}, "lattice_strain": {"method": "r²SCAN in VASP 6.6.1 (our patched build): the doped cell's stress, less the undoped cell's and corrected for the plane waves' cutoff and the forces left on its atoms, over the host's stiffness. This is the strain that would free the cell, to first order, averaged over the dopant's orientations. It includes the free carriers' own effect. The bands below are at the undoped lattice, and the gap's further change is the undoped host's under this strain, in r²SCAN.", "known_error": "Against measured lattices, for 17 dopants in Si, Ge, diamond, GaAs, GaSb and two oxides, the median error in the strain over the dopants' density was 0.25 Å³, or 9%, with every sign right, which passed our check. In those oxides, Nb's in SrTiO₃ was 1% too large, and Sn's in In₂O₃ 37% too small. It has no layered host.", "mean_linear_strain_percent": -0.238, "linear_strain_over_the_dopants'_density_ang3": -6.96, "gap's_further_change_eV": 0.024}, "bands": {"method": "Each method is a self-consistent run in VASP 6.6.1 (our patched build) on the structure above, with a Gaussian smearing of 0.08 eV and no spin–orbit coupling. Our own script unfolds its orbitals by projecting them on the host's Bloch states. A doped cell's band edge is where most of the weight of the host's edge state has gone, so the dopant's own states may lie in the gap beyond it. Where the dopant splits degenerate states, an edge or valley is the mean of those that fold onto one k-point of the cell. Changes are from the same cell with no dopant, and an edge's own shift is against the mean potential at the cores of the host's atoms beyond the dopant's neighbours. A share on an atom is that of the weight within all the atoms' spheres. Carriers count as free where over half of their orbital (or 35%, if that gives a whole number of them) lies on the host's few states nearest the edge, or nearly all on its nearest dozen, and the edge itself holds some. Two filled orbitals that share one such state evenly count as one. The plane waves reach 430 eV, with the PAW files Ge_GW and N_GW. Levels are from the doped cell's valence edge, and their ranges are over the k-points that were run. The dopant's own are the states with over a quarter of their weight on it, within the energies that were looked at. For these levels, an edge that isn't well defined is taken as the undoped cell's, aligned by the potential at the cores, or, in a cell with no free carriers or partly filled band, as its lowest empty level, if that is higher.", "known_error": "Which of a dopant's carriers are bound, and its own levels, weren't checked against measurements, and one dopant in a cell can't be a mixture of charge states. Mo on 6.25% of In₂O₃'s In sites has no free electrons here in HSE06, though measured Mo-doped films have 2 to 5×10²⁰ cm⁻³. In our tests on F in ZnO and Al in Si, a cutoff of 620 eV with finer grids moved the meta-GGAs' change of gap, Fermi level and mass by at most 1%. For Al in 54 atoms of Si, a finer k-mesh moved HSE06's by 3%, 1% and under 1%. The array's shape matters. For 147 dopants in two shapes of cell, scaled to one concentration, r²SCAN's change of gap differed by a median of 0.012 eV (28% of it), and for one in ten by over 0.04 eV, or more than its own size.", "r²SCAN, a meta-GGA": {"k_mesh": "3×3×3, through Γ", "spin": "It was started with a moment, and lost it.", "outcome": "It gives no free carriers to the host's bands. The Fermi level lies in a partly filled band of the dopant's own making.", "undoped_gap_eV": 0.448, "conduction_edge": {"note": "It isn't well defined, since the dopant spreads its weight over levels that lie well apart.", "split_between": [{"shift_eV": -0.032, "weight_percent": 80}, {"shift_eV": 0.233, "weight_percent": 8}]}, "valence_edge": {"shift_eV": -0.035, "weight_kept_percent": 95, "on_the_dopant_percent": 0.9}, "next_valleys": [{"band": "conduction", "at": "Γ", "from_the_edge_when_undoped_eV": -0.061, "change_eV": null}, {"band": "conduction", "at": "0.81 of the way from Γ to X", "from_the_edge_when_undoped_eV": 0.345, "change_eV": null}], "conduction_band_at_the_level_that_one_electron_for_each_dopant_would_reach": {"slope_over_the_undoped_band's": 0.76, "at_each_pair_of_k_points": [0.76, 0.76], "with_only_the_seven_nearest_put_down_to_the_array": 0.74, "with_the_array's_own_slowing": 0.55, "weight_kept_percent": 80, "on_the_dopant_percent": 3.0, "mostly_in_its_shell": "p", "on_the_replaced_atom_when_undoped_percent": 0.8}, "impurity_bands_in_the_gap": [{"mean_eV": 0.19, "range_eV": [-0.04, 0.35], "filled_percent": 50, "on_the_dopant_percent": 10, "on_its_neighbours_percent": 27, "can_hold_electrons": 2}], "energies_looked_at_eV": [-1.0, 2.3], "notes": ["In this method the undoped conduction band has another state 0.06 eV further into the gap than the edge that is followed, and so a narrower gap than is given."]}, "TASK, a meta-GGA made for band gaps": {"k_mesh": "3×3×3, through Γ", "spin": "It was started with a moment, and lost it.", "outcome": "It gives no free carriers to the host's bands. The Fermi level lies in a partly filled band of the dopant's own making.", "undoped_gap_eV": 0.786, "conduction_edge": {"note": "It isn't well defined, since the dopant spreads its weight over levels that lie well apart.", "split_between": [{"shift_eV": -0.045, "weight_percent": 78}, {"shift_eV": 0.223, "weight_percent": 9}]}, "valence_edge": {"shift_eV": -0.037, "weight_kept_percent": 96, "on_the_dopant_percent": 0.8}, "next_valleys": [{"band": "conduction", "at": "Γ", "from_the_edge_when_undoped_eV": -0.077, "change_eV": null}, {"band": "conduction", "at": "0.81 of the way from Γ to X", "from_the_edge_when_undoped_eV": 0.439, "change_eV": null}], "conduction_band_at_the_level_that_one_electron_for_each_dopant_would_reach": {"slope_over_the_undoped_band's": 0.67, "at_each_pair_of_k_points": [0.67, 0.67], "with_only_the_seven_nearest_put_down_to_the_array": 0.66, "with_the_array's_own_slowing": 0.46, "weight_kept_percent": 81, "on_the_dopant_percent": 3.3, "mostly_in_its_shell": "p", "on_the_replaced_atom_when_undoped_percent": 0.8}, "impurity_bands_in_the_gap": [{"mean_eV": 0.38, "range_eV": [0.0, 0.55], "filled_percent": 50, "on_the_dopant_percent": 11, "on_its_neighbours_percent": 28, "can_hold_electrons": 2}], "energies_looked_at_eV": [-1.1, 2.7], "notes": ["In this method the undoped conduction band has another state 0.08 eV further into the gap than the edge that is followed, and so a narrower gap than is given."]}, "LAK, a meta-GGA made for gaps and bonding": {"k_mesh": "3×3×3, through Γ", "spin": "It was started with a moment, and lost it.", "outcome": "It gives no free carriers to the host's bands. The Fermi level lies in a partly filled band of the dopant's own making.", "undoped_gap_eV": 0.754, "gap_change_eV": 0.024, "conduction_edge": {"shift_eV": -0.007, "weight_kept_percent": 88, "on_the_dopant_percent": 0.7, "split_between": [{"shift_eV": -0.037, "weight_percent": 69}, {"shift_eV": 0.033, "weight_percent": 12}]}, "valence_edge": {"shift_eV": -0.031, "weight_kept_percent": 96, "on_the_dopant_percent": 0.8}, "next_valleys": [{"band": "conduction", "at": "Γ", "from_the_edge_when_undoped_eV": 0.032, "change_eV": 0.088}, {"band": "conduction", "at": "0.81 of the way from Γ to X", "from_the_edge_when_undoped_eV": 0.3, "change_eV": 0.017}], "conduction_band_at_the_level_that_one_electron_for_each_dopant_would_reach": {"slope_over_the_undoped_band's": 0.69, "at_each_pair_of_k_points": [0.69, 0.69], "with_only_the_seven_nearest_put_down_to_the_array": 0.68, "with_the_array's_own_slowing": 0.49, "weight_kept_percent": 82, "on_the_dopant_percent": 3.3, "mostly_in_its_shell": "p", "on_the_replaced_atom_when_undoped_percent": 0.8}, "impurity_bands_in_the_gap": [{"mean_eV": 0.35, "range_eV": [0.0, 0.51], "filled_percent": 50, "on_the_dopant_percent": 11, "on_its_neighbours_percent": 29, "can_hold_electrons": 2}], "energies_looked_at_eV": [-1.0, 2.5]}, "no_result": {"HSE06": "It wasn't run in this cell."}, "agreement": "The methods agree on the number of free carriers."}, "run_times": ["PBEsol relaxation of a doped cell in VASP, 6 runs (64 atoms): 195 to 635 s each on 8 vCPUs (AMD EPYC, Intel Xeon).", "r²SCAN relaxation of a doped cell in VASP, 4 runs (64 to 128 atoms): 309 to 2,505 s each on 32 vCPUs (AMD EPYC).", "r²SCAN bands of the doped cell in VASP, 2 runs (128 atoms): 1,764 to 2,689 s each on 32 vCPUs (AMD EPYC).", "r²SCAN bands of the undoped cell in VASP (128 atoms): 2,477 s on 32 vCPUs (Intel Xeon).", "TASK bands of the doped cell in VASP (128 atoms): 2,551 s on 32 vCPUs (AMD EPYC).", "TASK bands of the undoped cell in VASP (128 atoms): 1,595 s on 32 vCPUs (AMD EPYC).", "LAK bands of the doped cell in VASP (128 atoms): 2,716 s on 32 vCPUs (AMD EPYC).", "LAK bands of the undoped cell in VASP (128 atoms): 1,671 s on 32 vCPUs (AMD EPYC).", "r²SCAN stress of the doped cell in VASP (128 atoms): 4,593 s on 32 vCPUs (AMD EPYC).", "r²SCAN stress of the undoped cell in VASP (128 atoms): 1,767 s on 32 vCPUs (AMD EPYC)."]}